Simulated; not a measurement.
{"formula": "ScInO3", "space_group": "R-3", "property": "point defect", "of": {"defect": "N on O's site"}, "method": {"name": "HSE06 supercell at one k-point, with the atoms held where r²SCAN left them after a search in PBEsol, and corrected for its size", "program": "VASP 6.6.1, with our DFT code for the band gap and the permittivities, and pydefect 0.10.1 for the correction", "known_error": "Only two deep acceptors' levels were checked, which were 0.06 and 0.13 eV deeper than measured."}, "notes": ["Charges from +3 to −1 were calculated, in a supercell of 60 atoms whose images lie 9.6 Å apart. There, at one mean-value k-point, away from Γ, VASP relaxed 19 defect structures with PBEsol, and then, with r²SCAN, the best at each charge that the defect held. A relaxation stops, often at its first step in the second functional, once it is predicted to gain under 4 meV more in the first or 8 meV in the second, and that gain is counted. One that runs out of steps may have up to 50 meV left. The size correction (after Kumagai and Oba) uses a static permittivity of 14.4 to 16.0 by axis.", "The remaining notes are on the crystal's structure and ground state.", "The gap in r²SCAN is typically 20 to 30% too narrow, by our tests."], "caution": "Some of these results are doubtful; see the notes after them.", "values": {"host_band_gap_eV": 4.88, "stable_charges": [3, 0, -1], "further_charges_may_be_stable": true, "transition_levels": [{"charges": "+3/0", "above_valence_band_eV": 1.69, "below_conduction_band_eV": 3.19}, {"charges": "0/-1", "above_valence_band_eV": 2.33, "below_conduction_band_eV": 2.54}]}, "structure": {"cell": {"a": 5.418, "c": 14.408}, "sites": [["Sc", "6c", 0, 0, 0.1455], ["In", "6c", 0, 0, 0.3579], ["O", "18f", 0.0082, 0.3029, 0.7519]], "relaxed_in": "r²SCAN", "starting_structure": "a calculated one from the Open Quantum Materials Database"}, "ground_state": {"method": "r²SCAN", "program": "our DFT code", "energy_above_hull_meV_per_atom": 37, "magnetic_order": "none"}, "notes_on_the_results": {"notes": ["VASP then ran HSE06 on five of the defect's structures and on the perfect cell, with the atoms held. Those are the states that were stable in r²SCAN or might become so, and the hybrid hasn't tested any other charge. The valence-band top is the perfect cell's highest level, moved by r²SCAN's step from its k-point to the true top, and the gap of 4.9 eV is HSE06's by our DFT code.", "As the Fermi level rises through the gap, the defect's charge goes from +3 to 0, then −1. (+3/0) lies 1.69 eV above the valence-band top and 3.19 eV below the conduction-band bottom. It takes more than one electron at once (negative U), and there the charge +2 lies 2.09 eV higher and +1 lies 0.45 eV higher. (0/−1) lies 2.33 eV above the valence-band top and 2.54 eV below the conduction-band bottom.", "Counting from the valence-band top, the study from r²SCAN's energies, in the same gap, has (+3/0) at 1.52 eV; (0/−1) at 2.33 eV.", "At a charge of −1, it has 2 Sc at 2.04 to 2.14 Å and 2 In at 2.09 to 2.19 Å, where O had 2 Sc at 2.07 to 2.19 Å and 2 In at 2.13 to 2.26 Å. At a charge of 0, with one unpaired electron and 80% of the atoms' spin on one N, it has 2 In at 2.12 to 2.27 Å and 2 Sc at 2.15 to 2.25 Å, where O had 2 Sc at 2.07 to 2.19 Å and 2 In at 2.13 to 2.26 Å. At a charge of +3, it has 2 O at 1.45 Å and 1 In at 2.26 Å, where O had 2 Sc at 2.07 to 2.19 Å and 2 In at 2.13 to 2.26 Å (of which 2 Sc are now 2.35 to 2.46 Å away and 1 In is now 3.56 Å away), and lies 1.3 Å off the site, and 2 O atoms have moved 0.7 to 0.8 Å towards the defect's site.", "No charge more positive than +3 was calculated, though it may reach one, so a level may be missing. Only the nearest neighbours are listed, so longer bonds may be left out.", "HSE06 often makes so wide a gap too narrow, by a few tenths of an eV or, in the widest, by over 2 eV, so levels may lie further from one edge or both than is given, and one just inside the true gap may be missed."]}, "run_times": {"this_property": ["Our DFT code, r²SCAN single point (10 atoms, 98 k-points): 6 s on 4 vCPUs (Intel Xeon 6975P-C).", "Our DFT code, HSE06 single point with band energies (10 atoms, 50 k-points, bands at 2 k-points): 25 s on 16 vCPUs (AMD EPYC).", "Our DFT code, r²SCAN single point with band energies (10 atoms, 196 k-points, bands at 4 k-points): 4 s on 4 vCPUs (AMD EPYC 9R45).", "Our DFT code, r²SCAN DFPT Γ-point phonons, permittivity and Born charges with their ground state (10 atoms, 98 k-points, further k-points of its own for the field's response): 34 s on 4 vCPUs (Intel Xeon Platinum 8488C).", "pydefect, finite-size charge corrections, 26 runs: 2 to 3 s each on 4 vCPUs (AMD EPYC), summing to 53 s.", "Its runs, timed or not, include those on the perfect crystal, and the semilocal search for the defect's structures."]}}